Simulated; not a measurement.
{"formula": "Y2Si4CN6", "space_group": "P2_1/c", "property": "elastic stiffness", "method": {"name": "r²SCAN, from the stresses under strains of about 1% with the atoms relaxed, at 0 K", "program": "dft", "known_error": "In our tests of r²SCAN on semiconductors and insulators without moments, the bulk modulus was typically 6% from the measured one (167 crystals), and the shear modulus 4%, mostly too high (57)."}, "notes": ["The constants are the independent ones, in Voigt's notation, with x along a and y in the plane of a and b.", "The first three moduli are a polycrystal's, as Hill's means of Reuss's and Voigt's bounds, and they give the sound speeds and the Debye temperature. The hydrostatic bulk modulus is a single crystal's, in the limit of zero pressure. The minimum conductivity is Cahill's estimate of what vibrations alone would carry in the same solid fully disordered, at high temperature, and isn't the crystal's.", "An elastically stable crystal can still have unstable vibrations.", "The remaining notes are on the crystal's structure and ground state.", "The gap in r²SCAN is typically 20 to 30% too narrow, by our tests."], "values": {"bulk_modulus_GPa": 180, "shear_modulus_GPa": 109, "young_modulus_GPa": 273, "poisson_ratio": 0.25, "elastically_stable": true, "elastic_constants_GPa": {"C11": 376, "C12": 94.3, "C13": 122, "C22": 246, "C23": 112, "C33": 381, "C44": 109, "C55": 122, "C66": 100, "C15": -10.9, "C25": 19.8, "C35": 1.4, "C46": 1.0}, "density_g_per_cm3": 4.23, "hydrostatic_bulk_modulus_GPa": 175, "bulk_modulus_bounds_GPa": [175, 184], "shear_modulus_bounds_GPa": [108, 111], "universal_anisotropy_index": 0.22, "bulk_over_shear_modulus": 1.64, "young_moduli_along_x_y_z_GPa": [318, 199, 311], "linear_compressibilities_along_x_y_z_per_TPa": [1.5, 2.94, 1.28], "longitudinal_sound_speed_km_per_s": 8.77, "transverse_sound_speed_km_per_s": 5.09, "mean_sound_speed_km_per_s": 5.65, "debye_temperature_K": 741, "minimum_lattice_thermal_conductivity_W_per_m_K": 2.0}, "measured": ["Measured: density 4.23 g/cm³ (X-ray density)."], "structure": {"cell": {"a": 5.921, "b": 9.922, "c": 11.882, "beta": 119.63}, "sites": [["Y", "4e", 0.1562, 0.0875, 0.4185], ["Y", "4e", 0.1703, 0.066, 0.9053], ["Si", "4e", 0.1772, 0.2276, 0.659], ["Si", "4e", 0.2993, 0.706, 0.8238], ["Si", "4e", 0.3362, 0.7119, 0.5792], ["Si", "4e", 0.495, 0.5205, 0.2496], ["C", "4e", 0.4762, 0.7085, 0.2466], ["N", "4e", 0.0037, 0.2097, 0.0018], ["N", "4e", 0.0184, 0.2378, 0.2455], ["N", "4e", 0.2015, 0.054, 0.6371], ["N", "4e", 0.2603, 0.5361, 0.7788], ["N", "4e", 0.4405, 0.5441, 0.6016], ["N", "4e", 0.4614, 0.7155, 0.9901]], "relaxed_in": "r²SCAN", "starting_structure": "a calculated one from the Materials Project"}, "ground_state": {"method": "r²SCAN", "program": "dft", "energy_above_hull_meV_per_atom": 0, "magnetic_order": "none"}, "run_times": {"this_property": ["r²SCAN relaxation in a fixed cell for the elastic constants, 9 runs (52 atoms, 45 k-points): from 33 s (4 steps) to 66 s (5 steps) on 16 vCPUs (AMD EPYC), summing to 7.3 min."]}}